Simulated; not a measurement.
{"formula": "NaSc(SeO3)2", "space_group": "Pnma", "property": "an insulator's quasiparticle gap, as photoemission measures it", "method": {"name": "G₀W₀, starting from the crystal as relaxed in r²SCAN", "program": "dft", "settings": {"start": "r²SCAN"}, "as_run": ["G₀W₀ from r²SCAN, by the DFT code, on the structure that r²SCAN relaxed in the DFT code, with the screening's full dependence on frequency and without spin–orbit coupling or phonons."], "by_quantity": ["band gap, least direct gap: G₀W₀ from r²SCAN"], "in_general": "One step of many-body perturbation theory corrects a starting functional's band edges for screened exchange and correlation. Excitons, phonons and spin–orbit coupling, which usually lower absorption edges, are left out. Started from r²SCAN it averaged 0.1 eV above 24 simple solids' measured gaps, and started from HSE06 0.3, scattering by 0.2. From r²SCAN, shallow filled d levels left gaps too narrow, by 1.4 eV in CuCl and 0.5 in ZnO, probably partly because our basis is incomplete. The DFT code calculates the quasiparticle levels. Our own scripts extrapolate them in plane waves and k-points, interpolate the corrections onto the crystal's denser bands, and for heavy atoms may estimate spin–orbit coupling from its effect in r²SCAN."}, "notes": ["G₀W₀ from r²SCAN, by the DFT code, on the structure that r²SCAN relaxed in the DFT code, with the screening's full dependence on frequency and without spin–orbit coupling or phonons."], "caution": "Some of these results are doubtful; see the notes after them.", "structure": {"cell": {"a": 12.793, "b": 5.497, "c": 8.149}, "sites": [["Na", "4c", 0.1073, 0.25, 0.0129], ["Sc", "4c", 0.4008, 0.25, 0.2008], ["Se", "4c", 0.2081, 0.25, 0.4952], ["Se", "4c", 0.4293, 0.25, 0.7826], ["O", "4c", 0.336, 0.25, 0.4383], ["O", "4c", 0.476, 0.25, 0.9766], ["O", "8d", 0.0037, 0.5131, 0.1974], ["O", "8d", 0.2102, 0.0079, 0.625]], "relaxed_in": "r²SCAN", "starting_structure": "a measured one from the Crystallography Open Database"}, "values": {"band_gap_by_G₀W₀_from_r²SCAN_in_eV": 6.63, "least_direct_gap_by_G₀W₀_from_r²SCAN_in_eV": 6.65, "excess_of_the_least_direct_gap_over_the_band_gap_by_G₀W₀_from_r²SCAN_in_eV": 0.02}, "notes_on_the_results": {"notes": ["Band gap by G₀W₀: 6.63 eV, indirect, from Γ to a point near k = (0.33, 0.08, 0.17). At their nearest, the two edges' k-points lie 0.23 Å⁻¹ apart. The least direct gap is 6.65 eV, at Γ. Other k-points, in another valley or along a flat band, lie so near an edge in energy that whether the gap is direct is too close to tell. Taken at face value, the conduction band is 0.03 eV higher at the zone-boundary point k = (0, 0, 0.5) than at a point near k = (0.33, 0.08, 0.17). In r²SCAN the conduction-band bottom is at the zone-boundary point k = (0, 0, 0.5), where G₀W₀'s band is too near its own bottom to tell which is lower. Here k is in the reciprocal axes of the conventional cell.", "In r²SCAN, G₀W₀'s two edge states lie 4.36 eV apart. With bare exact exchange in place of r²SCAN's exchange and correlation they would lie 14.0 eV apart, so screening takes back 7.3 eV. The quasiparticles' weights Z are 0.78 at the top and 0.82 at the bottom.", "Convergence: 8 k-points, with the screening and the empty bands cut off at 100 eV, give an unconverged 6.29 eV. Extrapolating the mesh, from 4 and 8 points, changes that by −0.01 eV. Extrapolating the basis, by runs with harder PAW files and cutoffs of up to 260 eV on a coarser mesh, and by a remainder that is fitted to higher cutoffs in small cells, changes it by +0.34 eV. An edge lies between the mesh's points, where the correction is interpolated. The numerical error is about ±0.09 eV, mostly from the basis.", "Spin–orbit coupling changes r²SCAN's gap by under 0.02 eV."], "on_the_method": {"caveats": ["An edge lies between the mesh's points, where the correction is interpolated. The numerical error is about ±0.09 eV, mostly from the basis."], "uncertainty_of_the_calculation": {"band gap": "0.09 eV"}}}, "run_times": {"this_calculation": ["G₀W₀@r²SCAN quasiparticle energies with their ground state, 4 runs (40 atoms): from 22 s (4 k-points, 1,477 bands, 100 eV screening cutoff) to 70 s (2 k-points, 2,934 bands, 165 eV screening cutoff) on 16 vCPUs (AMD EPYC), summing to 2.7 min.", "G₀W₀@r²SCAN quasiparticle energies with their ground state (40 atoms, 2 k-points, 1,477 bands, 100 eV screening cutoff): 54 s on 4 vCPUs (AMD EPYC).", "G₀W₀@r²SCAN quasiparticle energies with their ground state (40 atoms, 2 k-points, 5,631 bands, 260 eV screening cutoff): 1.9 min on 60 vCPUs (AMD EPYC).", "r²SCAN single point with band energies (40 atoms, 24 k-points, bands at 1 k-point): 14 s on 4 vCPUs (AMD EPYC).", "r²SCAN+SOC single point with band energies (40 atoms, 24 k-points, with a search for the band edges over many further k-points): 50 s on 16 vCPUs (AMD EPYC).", "Together these used 2.9 vCPU-hours."]}}